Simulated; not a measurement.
{"material": "amorphous Ge₃₀Si₂₈Se₄₂", "nominal_atomic_percent": {"Ge": 30.0, "Se": 42.0, "Si": 28.0}, "how_its_cells_were_made": "A learned potential (a NEP) cooled 6 melts of about 100 atoms (starting temperature 1200 K) at 0.7 K/ps, under 0.3 GPa, and another, PET-MAD, annealed them. VASP, in r²SCAN+rVV10 without spin, then relaxed each glass's atoms and volume at 0 K. The melts were cooled under a load, which was chosen to bring six trial glasses near their measured densities. So fast a quench leaves more disorder than a real glass has, and the composition may really crystallise or unmix.", "cell": "Number 2 of 6. One cell's values scatter about the glass's.", "atoms_in_the_cell": {"Ge": 30, "Se": 42, "Si": 28}, "structure": {"method": "A learned potential's quench, last relaxed in r²SCAN+rVV10 by our DFT code.", "cubic_cell_side_angstrom": 13.719, "positions_angstrom": {"Ge": [[2.08, 1.41, 6.69], [3.89, 9.46, 10.77], [8.1, 10.19, 3.86], [6.51, 4.71, 6.72], [6.56, 2.25, 12.86], [2.61, 6.94, 8.89], [8.25, 3.96, 11.95], [1.18, 9.94, 11.39], [7.19, 9.76, 1.53], [8.44, 7.81, 4.59], [10.76, 11.16, 9.81], [13.48, 8.01, 11.98], [4.68, 11.79, 5.21], [13.32, 11.18, 9.81], [6.22, 6.96, 5.66], [10.04, 7.54, 6.51], [0.94, 10.97, 7.62], [11.56, 13.32, 6.95], [3.74, 6.28, 5.44], [8.43, 4.71, 0.62], [0.41, 13.42, 7.59], [7.06, 11.42, 5.65], [11.43, 8.42, 1.57], [13.42, 6.97, 2.09], [3.01, 0.39, 0.9], [5.04, 4.16, 8.6], [6.97, 5.08, 9.97], [10.02, 9.66, 7.8], [4.06, 1.99, 12.89], [6.21, 8.25, 7.79]], "Se": [[3.34, 4.23, 13.6], [6.64, 3.29, 1.29], [3.27, 1.42, 10.69], [3.5, 6.98, 11.05], [10.34, 0.08, 9.06], [5.13, 13.7, 2.06], [12.32, 0.38, 2.98], [1.77, 7.69, 5.58], [8.42, 0.57, 2.5], [9.82, 0.94, 5.63], [7.29, 11.59, 9.51], [6.14, 3.33, 4.82], [7.43, 7.4, 9.67], [2.26, 1.09, 4.28], [0.16, 13.09, 13.34], [10.43, 10.46, 12.41], [9.8, 6.87, 11.94], [13.4, 3.82, 4.09], [10.73, 0.37, 13.34], [7.09, 13.58, 12.82], [3.85, 8.69, 0.58], [12.0, 7.03, 5.15], [1.24, 10.92, 2.12], [9.66, 4.07, 4.34], [3.23, 5.53, 3.2], [7.14, 1.49, 9.8], [13.15, 3.45, 0.31], [6.24, 9.65, 12.08], [10.41, 3.46, 10.95], [3.54, 12.14, 13.04], [7.72, 7.02, 1.02], [1.36, 3.63, 7.27], [0.83, 4.35, 10.8], [3.82, 8.93, 8.05], [4.05, 12.22, 7.55], [13.29, 10.22, 5.73], [8.45, 4.09, 8.11], [4.46, 9.71, 4.04], [0.2, 7.29, 8.53], [1.06, 6.87, 0.02], [0.15, 13.58, 9.95], [11.76, 4.1, 7.38]], "Si": [[11.21, 11.03, 6.15], [4.94, 1.88, 9.25], [10.26, 11.19, 4.01], [11.68, 4.77, 5.22], [8.08, 13.5, 8.54], [7.63, 10.23, 7.65], [1.17, 4.59, 13.06], [4.3, 0.77, 7.35], [2.79, 9.27, 2.5], [4.36, 0.18, 4.13], [9.52, 7.16, 2.48], [10.93, 5.64, 10.35], [3.14, 5.03, 7.49], [8.82, 13.24, 0.49], [1.78, 7.32, 3.34], [10.2, 13.48, 3.63], [11.16, 10.79, 1.89], [10.19, 5.64, 8.08], [7.72, 13.65, 6.21], [12.59, 4.71, 2.14], [13.24, 6.22, 10.43], [5.82, 1.24, 5.62], [11.29, 8.36, 12.89], [10.23, 4.93, 2.29], [5.28, 10.5, 0.21], [1.45, 11.17, 13.52], [9.12, 10.92, 0.67], [12.1, 12.84, 1.02]]}}, "density": {"method": "The volume that VASP's r²SCAN+rVV10 gave after the learned potential's quench.", "known_error": "It was about 4% under the measured density in 32 chalcogenide glasses and films.", "g_per_cm3": 4.04}, "thermal_conductivity": {"method": "Calculated by the harmonic theory of Allen and Feldman, in r²SCAN+rVV10 without spin, by our plane-wave PAW DFT code. That relaxed the cell's atoms again at its volume, to 0.003 eV/Å, and found its force constants by perturbation theory, at 300 eV and Γ. They were interpolated to 4×4×4 wavevectors. The long-ranged forces of the Born charges are left out in this cell, where the filled and empty levels at that k-point, which may be a defect's, lie within 0.5 eV, and the levels there are smeared by 0.05 eV. A mode's diffusivity sums its couplings to the others by the heat flux, and we gave that sum's delta function a Gaussian's standard deviation of 0.53 meV, which is four spacings of the lower half of the modes. The modes have Bose–Einstein statistics, and the structure is frozen at every temperature. Anharmonicity, the long free paths of sound waves, any electrons' heat and a film's interfaces are left out.", "known_error": "It usually reads low, and it failed its check on changes. For about 35 chalcogenide glasses and films at room temperature, it gave a median of about 0.75 of the measured value, and 0.6 to 1.15 for eight in ten. Most bulk selenides read about 0.7, as did Ge₂Sb₂Te₅, the best-measured film, while one laboratory's films and two Te-rich glasses mostly read high. It followed the changes among bulk Ge–Ga–Se glasses, but among like tellurides it did worse than assuming none. Other temperatures are unchecked, and many such glasses soften or crystallise below 600 K.", "at_300_k_w_per_m_k": 0.223, "along_x_y_and_z_at_300_k_w_per_m_k": [0.244, 0.19, 0.236], "by_temperature_w_per_m_k": {"100 K": 0.192, "150 K": 0.209, "200 K": 0.217, "250 K": 0.221, "300 K": 0.223, "400 K": 0.226, "500 K": 0.227, "600 K": 0.228}}, "run_times": ["r²SCAN+rVV10 relaxation, perturbation theory and Allen–Feldman sums in our DFT code (100 atoms): 732 s on 16 vCPUs (AMD EPYC)."]}